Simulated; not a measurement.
{"formula": "CuAg4", "space_group": "C2/m", "property": "relaxed structure and formation energy", "method": {"name": "r²SCAN", "program": "dft", "known_error": "On alloys and other crystals with few anions or none in our tests, it missed measured formation enthalpies by 0.05 eV per atom and volumes by 1.5% on average. Its competing phases and elements may have used any of our builds. Put on one zero, their energies agreed within 0.13 meV per atom in nine of ten, but about one magnetic run in fifty ended in another state."}, "notes": ["A learned potential took the relaxation's first steps, and DFT finished it. No distortion of lower symmetry was looked for, except any that an order of spins or orbitals brings, so the crystal may be unstable against one.", "The hull is built from a list of measured and predicted phases of these elements, in the same method. Most of those were relaxed by a learned potential and then loosely by DFT, which in a few left the potential's cell as it was.", "In our tests the cohesive energies of 22 transition metals missed by 0.4 eV per atom on average, and a compound carries its elements' errors in proportion.", "The states at the Fermi level are averaged over about 0.1 eV.", "A label such as Ag1 counts that element's sites, in the structure's order.", "The formation energy is relative to fcc Cu and fcc Ag."], "values": {"formation_energy_eV_per_atom": 0.045, "energy_above_hull_meV_per_atom": 45, "cohesive_energy_eV_per_atom": 3.03, "band_gap_eV": 0.0, "states_at_fermi_level_per_eV_per_atom": 0.27, "unenhanced_sommerfeld_coefficient_mJ_per_K2_per_mol_of_atoms": 0.63, "density_g_per_cm3": 10.19, "volume_Å3_per_atom": 16.13, "magnetic_order": "none", "dimensions_of_bonding": 3, "is_polar": false, "nearest_neighbours_Å": {"Cu–Cu": 2.46, "Cu–Ag": 2.67, "Ag–Ag": 2.88}, "neighbours": {"Cu": "4 Cu (2 at 2.46 and 2 at 2.90 Å) and 7 Ag (4 at 2.67, 2 at 2.70 and 1 at 2.85 Å)", "Ag1": "12 Ag at 2.88 to 2.92 Å [cuboctahedron]", "Ag2": "2 Cu at 2.67 Å and 10 Ag at 2.88 to 2.93 Å [cuboctahedron]", "Ag3": "12 Ag (5 at 2.89, 4 at 2.90 and 3 at 2.91 Å) [cuboctahedron]", "Ag4": "5 Cu (2 at 2.67, 2 at 2.70 and 1 at 2.85 Å) and 8 Ag at 2.89 to 3.07 Å"}, "lowest_mixture_of_other_formulas": [{"formula": "Ag", "share_of_atoms": 0.8}, {"formula": "Cu", "share_of_atoms": 0.2}], "energy_above_that_mixture_meV_per_atom": 45}, "structure": {"cell": {"a": 9.584, "b": 2.898, "c": 11.763, "beta": 99.1}, "sites": [["Cu", "4i", 0.1719, 0, 0.0467], ["Ag", "4i", 0.0589, 0, 0.3392], ["Ag", "4i", 0.2345, 0, 0.7659], ["Ag", "4i", 0.3534, 0, 0.4471], ["Ag", "4i", 0.4692, 0, 0.1243]], "relaxed_in": "r²SCAN", "before_relaxation": {"source": "a calculated one from the Open Quantum Materials Database", "space_group": "C2/m", "cell": {"a": 9.646, "b": 2.915, "c": 12.129, "beta": 100.09}, "sites": [["Cu", "4i", 0.1713, 0, 0.0478], ["Ag", "4i", 0.0566, 0, 0.34], ["Ag", "4i", 0.2371, 0, 0.7645], ["Ag", "4i", 0.3523, 0, 0.4473], ["Ag", "4i", 0.467, 0, 0.1256]]}}, "notes_on_the_results": {"notes": ["Another structure of this formula, one from OQMD in space group P4/nmm, lies 12 meV per atom below the crystal. That structure has a formation energy of 0.033 eV per atom and 16.1 Å³ per atom, and is listed with 10 atoms in its primitive cell. On its own mesh of k-points, that structure's gap is zero in r²SCAN.", "No lower state came from starting with parallel spins."]}, "run_times": {"relaxation_and_ground_state": ["The learned potential PET-MAD, first guess at the structure, which DFT may not use (10 atoms): 11 s on 4 vCPUs (AMD EPYC).", "r²SCAN single point, 2 runs (10 atoms): 15 s (225 k-points, light settings) and 18 s (80 k-points, spin-polarised) on 4 vCPUs (AMD EPYC).", "r²SCAN single point, 3 runs (10 atoms): from 9 s (225 k-points, spin-polarised, light settings) to 12 s (576 k-points) on 16 vCPUs (AMD EPYC), summing to 31 s.", "r²SCAN relaxation, 2 runs (10 atoms): 17 s (300 k-points, 6 steps) and 23 s (576 k-points, 5 steps) on 16 vCPUs (AMD EPYC).", "r²SCAN single point with band energies (10 atoms, 324 k-points, bands at 420 k-points): 23 s on 16 vCPUs (AMD EPYC).", "Together these used 28 vCPU-minutes."]}}